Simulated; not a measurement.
{"fragment": "AlClF", "formula": "AlClF", "face": "Al₃Ti(110)", "about": "Part of a network of reactions for the thermal atomic layer deposition of Al3Ti on itself. The slab was cut from the crystal at rev-vdW-DF2's lattice (a = 3.833, c = 8.610 Å), and is 8.1 Å thick, with its lowest 57% of atoms held and Al outermost. In rev-vdW-DF2 it had the lowest surface energy of 23 endings of 9 low-index faces that aren't polar, each in its smallest cell, at chemical potentials midway between those of the film's equilibria with its two neighbouring solids. In rev-vdW-DF2's tests of this slab with Cl, CO and an adatom, a finer k-mesh than the energies' moved an energy of adsorption by up to 0.03 eV (1.9%), a wider cell (where the site was the same) by 0.007 eV (0.5%), and more held layers by 0.07 eV (4.5%), where the percentages are of those energies' mean size.", "method": "Plane-wave PAW DFT. rev-vdW-DF2 made the structures and vibrations, from starts that learned potentials proposed, and r²SCAN+rVV10, optB88-vdW and RPBE are single points on those structures. optB88-vdW is close kin to rev-vdW-DF2, so their agreement shows little, and RPBE has no dispersion, so it binds large fragments too weakly. A star marks what is adsorbed. Each fragment is alone in its cell on a clean face, where a film that grows is crowded and rough. Energies are electronic, with no zero-point energy unless they say so. The slab is Al66Ti18, with its lowest 48 atoms held, in a cell of 1.40 nm² by 25 Å, with a dipole correction. Its k-mesh is 2×2 shifted for structures and 3×3 shifted for energies, which are extrapolated from a Gaussian smearing of 0.2 eV. Each energy had a search for lower electronic states. rev-vdW-DF2's also tested for a magnet, and the other methods have spin only where it found one. Free molecules and solids were relaxed in rev-vdW-DF2 too, in cells and meshes of their own, and each method has one cutoff for them and the slab. Atoms count as bonded within 1.22 times the sum of their covalent radii plus 0.1 Å, and hollows of different stacking aren't told apart. Wavenumbers are with the slab held still, so by the reduced mass the stretch of a bond to one of its atoms is too low, by up to about half where that atom is much the lighter.", "search": "The learned potential PET-MAD relaxed 112 starts, which were made by docking it at random sites. It then tried 64 changes to the lowest. Another learned potential relaxed 144 more starts. DFT relaxed 4 of the proposed structures.", "known_errors": ["Against 9 binding energies of H, O and small molecules on Ru, Rh and Ir, derived from measurements, the mean absolute error was 0.33 eV (29% of the mean size) in rev-vdW-DF2, 0.49 (43%) in r²SCAN+rVV10, 0.33 (29%) in optB88-vdW and 0.29 (25%) in RPBE. In rev-vdW-DF2, all of them were too strong. RPBE's error is mostly that of NH₃ and two alkanes, which it binds too weakly or not at all. In rev-vdW-DF2, 7 differences between them of over 0.2 eV (0.61 on average) were 25% off, and 100% had the right sign. So rev-vdW-DF2 missed our pass mark (0.2 eV and 25%, with differences under 50% off and 85% right in sign). Trends between faces are barely tested. No measured case had a halogen, a precursor or a large ligand, or was on Mo or a compound.", "In all 26 whole reactions that were checked against tabulated enthalpies (of metal halides, carbonyls and RuO₄), all four methods put the way from the gaseous precursor to the film too far uphill, by a mean 1.6 to 1.9 eV a molecule (47% to 57% of the mean size). Their spread doesn't show this error, and how it's shared among the steps is unknown.", "A random 75 early fragments were searched again, about three times as hard and from another seed. In rev-vdW-DF2 that found a state over 0.1 eV lower (3% of a mean formation energy) in 6 of them, by at most 0.8 eV. The larger ones among them had had about 50 to 65 starts on PET-MAD, where later ones have 112."], "first_starts_that_became_something_else_on_PET-MAD": {"AlF* + Cl*": 2, "AlCl* + F*": 2}, "formation_energy_eV": {"reaction": "Al(solid) + HCl(g) + HF(g) → AlClF* + H2(g)", "rev-vdW-DF2": -3.67, "r²SCAN+rVV10": -3.86, "optB88-vdW": -3.89, "RPBE": -3.14, "range": "0.75 eV, 21% of their mean size (0.22 eV without RPBE)", "signs": "agree"}, "in_rev-vdW-DF2": {"bonded": "Al to 4 Al and 1 Ti; F to 1 Al", "bonds_to_the_slab_Å": {"Al1–Ti(s)": [2.62], "Al1–Al(s)": [2.78, 2.88, 2.95, 3.08], "F3–Al(s)": [1.92]}, "own_bonds_Å": {"Al1–Cl2": 2.14, "Al1–F3": 1.84}, "bader_charge_e": -0.71, "bader_charges_e": {"Al1": 1.08, "Cl2": -0.81, "F3": -0.97}, "work_function_eV": {"clean": 4.3, "with_it": 4.68}, "d_band_centre_of_the_bonded_atoms_when_clean_eV": 1.23, "largest_move_of_a_slab_atom_Å": 0.15, "poses_and_their_eV_above_it_on_the_structures_mesh": [["Al to 4 Al and 1 Ti; F to 1 Al", 0.0], ["Al to 4 Al and 1 Ti; Cl to 1 Al", 0.09]], "structure_Å": "Al1 0.00 0.00 1.34; Cl2 -0.81 0.73 3.18; F3 1.14 -1.36 1.86; Ti(s) -0.11 0.13 -1.27; Al(s) 1.28 2.28 -0.02; Al(s) -1.49 -2.03 -0.06; Al(s) -1.49 2.31 -0.04; Al(s) 1.35 -2.09 0.10"}, "run_times": ["a search for a fragment's poses with the learned potential PET-MAD (87 atoms): 439 s on 16 vCPUs (AMD EPYC).", "relaxations with a learned potential, and not DFT (87 atoms): 14 s on one shared H100.", "rev-vdW-DF2 relaxation of a slab, 5 runs (84 to 87 atoms): 22 to 90 s each on 16 vCPUs (AMD EPYC, Intel Xeon).", "rev-vdW-DF2 single point on a slab, with a search for lower electronic states, 4 runs (84 to 87 atoms): 16 to 240 s each on 16 vCPUs (AMD EPYC, Intel Xeon).", "r²SCAN+rVV10 single point on a slab, with a search for lower electronic states, 2 runs (84 to 87 atoms): 87 to 122 s each on 16 vCPUs (AMD EPYC).", "optB88-vdW single point on a slab, with a search for lower electronic states, 2 runs (84 to 87 atoms): 23 to 103 s each on 16 vCPUs (AMD EPYC, Intel Xeon).", "RPBE single point on a slab, with a search for lower electronic states, 2 runs (84 to 87 atoms): 21 to 54 s each on 16 vCPUs (AMD EPYC, Intel Xeon).", "rev-vdW-DF2 force constants of an adsorbate by finite differences in the DFT code (87 atoms): 275 s on 16 vCPUs (Intel Xeon)."]}